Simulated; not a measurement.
{"formula": "SrAl2O(BO3)2", "space_group": "R32", "property": "Bader charges", "method": {"name": "r²SCAN, with Bader's analysis of the density", "program": "our DFT code", "known_error": "In our tests on over 100 crystals, our DFT code's and VASP's mean charges of an element differed by 0.01 e in the median, and by about 0.3 e at most, in perchlorates, where our DFT code's match a calculation with all the electrons."}, "notes": ["A Bader charge is not an oxidation state: in a salt it's usually smaller, and in an alloy it also counts how the atoms share the space.", "Our own script averages the atoms' charges, and gives any maximum of the density on a bond between two like atoms of a non-metal or metalloid to those atoms.", "The remaining notes are on the crystal's structure and ground state.", "The gap in r²SCAN is typically 20 to 30% too narrow, by our tests."], "structure": {"cell": {"a": 4.903, "c": 24.115}, "sites": [["Sr", "3a", 0, 0, 0], ["Al", "6c", 0, 0, 0.4304], ["B", "6c", 0, 0, 0.2651], ["O", "3b", 0, 0, 0.5], ["O", "18f", 0.0293, 0.4211, 0.9342]], "relaxed_in": "r²SCAN", "starting_structure": "a calculated one from the Open Quantum Materials Database"}, "values": {"mean_charges_e": {"Sr": 1.69, "Al": 2.58, "B": 2.43, "O": -1.67}, "mean_basin_volumes_Å3": {"Sr": 17.0, "Al": 3.6, "B": 1.6, "O": 18.3}}, "ground_state": {"method": "r²SCAN", "program": "our DFT code", "energy_above_hull_meV_per_atom": 23, "magnetic_order": "none"}, "notes_on_the_results": {"notes": ["The basins leave out 7% of the cell, where the density is under 0.001 electrons per bohr³."]}, "run_times": {"this_property": ["Our DFT code, r²SCAN single point with Bader charges (12 atoms, 256 k-points): 13 s on 4 vCPUs (AMD EPYC)."]}}